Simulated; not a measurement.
{"formula": "Na2Ag2HfTe4", "space_group": "C2/m", "property": "orbital make-up of the electronic states", "method": {"name": "r²SCAN+rVV10, with Löwdin's projections of the states", "program": "our DFT code", "known_error": "In our tests on 61 crystals, our DFT code and VASP agreed within 0.05 eV on a centre and 1 point on a share nine times in ten, but another choice of orbitals often changes a share by 10 to 60% of itself, and typically moves a centre by 0.1 eV, or by 0.3 for an early metal's d and 0.7 for a metal's p."}, "notes": ["Our DFT code projects the states on free atoms' orbitals, made orthogonal by Löwdin's method, and our own script averages over energy, so counts and shares are approximate.", "A shell's centre is the mean energy of the middle 80% of its filled states, over all its element's atoms, and its marks are the means around their 10% and 90% points. Its count includes its share of the bonds, so a formally empty shell has one too.", "Energies are from the Fermi level, and states are counted down to −12 eV, or −17 for Hf 5d, Te 5s and Te 5p. A shell may have gaps between its marks, so its centre is a mean and needn't be a level. Weight in a distant band can pull a mark far out, and the centre too.", "Densities of states are of both spins, and are converged to about 5%, except beside narrow peaks and in dips. Those at the Fermi level are averaged over about 0.1 eV, so beside a steep edge they take in its tail.", "The rest of the states lies in shells that aren't named, such as most elements' outer s, or in no orbital, as between the atoms. Most metals' empty p shells aren't projected on, so their neighbours' counts and shares take in part of that weight.", "These states are calculated without spin–orbit coupling, which would split Hf 5d and Te 5p.", "The remaining notes are on the crystal's structure and ground state.", "r²SCAN+rVV10 puts Cu's and Ag's filled d levels too high, so such a compound's gap is typically 0.6 to 1.1 eV too narrow, and can close."], "values": {"filled_shells": {"Ag 4d": {"electrons_per_atom": 9.9, "centre_eV": -4.78, "lower_mark_eV": -5.6, "upper_mark_eV": -3.1}, "Hf 5d": {"electrons_per_atom": 2.7, "centre_eV": null, "lower_mark_eV": null, "upper_mark_eV": -1.6}, "Te 5s": {"electrons_per_atom": 1.8, "centre_eV": -11.56, "lower_mark_eV": -12.1, "upper_mark_eV": -8.8}, "Te 5p": {"electrons_per_atom": 4.8, "centre_eV": -3.01, "lower_mark_eV": -5.2, "upper_mark_eV": -1.1}}, "states_at_the_fermi_level_per_eV_per_atom": 0.033, "mean_states_per_eV_per_atom_in_ranges_from_the_fermi_level": {"−1.5 to 0 eV": 0.33, "−0.3 to 0 eV": 0.052, "0 to 0.3 eV": 0.06, "0 to 1.5 eV": 0.38}, "shares_at_the_fermi_level_percent": {"Hf 5d": 45, "Te 5p": 43, "Ag 4d": 5, "Te 5s": 1, "the rest": 6}, "states_at_the_fermi_level_per_eV_per_atom_of_its_element": {"Ag 4d": 0.008, "Hf 5d": 0.13, "Te 5s": 0.0, "Te 5p": 0.032}}, "structure": {"cell": {"a": 15.995, "b": 4.23, "c": 7.988, "beta": 115.78}, "sites": [["Na", "4i", 0.1383, 0, 0.5813], ["Ag", "4i", 0.3135, 0, 0.0227], ["Hf", "2a", 0, 0, 0], ["Te", "4i", 0.2012, 0, 0.2253], ["Te", "4i", 0.4987, 0, 0.7436]], "relaxed_in": "r²SCAN+rVV10", "starting_structure": "a calculated one from the Alexandria database"}, "ground_state": {"method": "r²SCAN+rVV10", "program": "our DFT code", "energy_above_hull_meV_per_atom": 42, "magnetic_order": "none"}, "notes_on_the_results": {"notes": ["Part of Hf 5d lies far down, among the s bands, which pull its lower mark down to −8.9 eV, and can pull its centre too, which comes out at −3.49 eV, so neither is given as a value.", "Within 1.5 eV of the Fermi level the density of states, per eV and atom and averaged over about 0.1 eV, is highest (0.89) at +1.40 eV. Within 1.5 eV of the Fermi level it is lowest (0.026) at −0.05 eV."]}, "run_times": {"this_property": ["Our DFT code, r²SCAN+rVV10 single point with density of states (9 atoms, 405 k-points, 2,304-point k-mesh for the density of states): 1.9 min on 16 vCPUs (Intel Xeon)."]}}